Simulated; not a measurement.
{"formula": "YCoAl2", "space_group": "Cmcm", "property": "relaxed structure and formation energy", "method": {"name": "r²SCAN", "program": "dft", "known_error": "On alloys and other crystals with few anions or none in our tests, it missed measured formation enthalpies by 0.05 eV per atom and volumes by 1.5% on average. Its competing phases and elements may have used one too. Put on one zero, their energies agreed within 0.13 meV per atom in nine of ten, but about one magnetic run in fifty ended in another state."}, "notes": ["A learned potential took the relaxation's first steps, and DFT finished it. No distortion of lower symmetry was looked for, except any that an order of spins or orbitals brings, so the crystal may be unstable against one.", "The hull is built from a list of measured and predicted phases of these elements, in the same method. Most of those were relaxed by a learned potential and then loosely by DFT, which in a few left the potential's cell as it was.", "In our tests the cohesive energies of 22 transition metals missed by 0.4 eV per atom on average, and a compound carries its elements' errors in proportion.", "The states at the Fermi level are averaged over about 0.1 eV.", "Our list of phases has no other structure of this formula, so none was compared.", "r²SCAN puts the magnetic metals Cr, Fe and Co too low in energy beside many of their compounds, so one that has been made can seem unstable, most of all where that element is among its competing phases. In our tests, the formation energies of CoSb, Co₂P, Zr₂Co, HfCo₂, FeGe, FeSi and Cr₃Si lay about 0.1 to 0.2 eV per atom above measured ones, but those of Pt's alloys with Cr or Fe (CrPt₃, FePt, FePt₃ and Fe₃Pt) lay about as far below."], "structure": {"cell": {"a": 4.004, "b": 10.134, "c": 6.959}, "sites": [["Y", "4c", 0, 0.0581, 0.25], ["Co", "4c", 0, 0.7843, 0.25], ["Al", "8f", 0, 0.3352, 0.0568]], "relaxed_in": "r²SCAN", "before_relaxation": {"source": "a calculated one from the Materials Project", "space_group": "Cmcm", "cell": {"a": 4.003, "b": 10.141, "c": 6.941}, "sites": [["Y", "4c", 0, 0.0579, 0.25], ["Co", "4c", 0, 0.7848, 0.25], ["Al", "8f", 0, 0.335, 0.0566]]}}, "values": {"formation_energy_eV_per_atom": -0.493, "energy_above_hull_meV_per_atom": 15, "cohesive_energy_eV_per_atom": 4.5, "band_gap_eV": 0.0, "states_at_fermi_level_per_eV_per_atom": 0.74, "unenhanced_sommerfeld_coefficient_mJ_per_K2_per_mol_of_atoms": 1.73, "density_g_per_cm3": 4.75, "volume_Å3_per_atom": 17.65, "magnetic_order": "none", "dimensions_of_bonding": 3, "is_polar": false, "nearest_neighbours_Å": {"Co–Al": 2.45, "Y–Co": 2.77}, "neighbours": {"Y": "3 Co (1 at 2.77 and 2 at 3.04 Å), 10 Al (2 at 3.11, 4 at 3.12 and 4 at 3.30 Å) and 2 Y at 3.67 Å", "Co": "6 Al (2 at 2.45 and 4 at 2.47 Å) and 3 Y (1 at 2.77 and 2 at 3.04 Å)", "Al": "3 Co (1 at 2.45 and 2 at 2.47 Å), 3 Al (1 at 2.69 and 2 at 2.76 Å) and 5 Y (1 at 3.11, 2 at 3.12 and 2 at 3.30 Å)"}, "lowest_mixture_of_other_formulas": [{"formula": "CoAl", "space_group": "Pm-3m", "share_of_atoms": 0.5, "formation_energy_eV_per_atom": -0.537, "structure_is_from": "the Materials Project"}, {"formula": "YAl", "space_group": "Pbcm", "share_of_atoms": 0.5, "formation_energy_eV_per_atom": -0.479, "structure_is_by_analogy": true}], "energy_above_that_mixture_meV_per_atom": 15}, "notes_on_the_results": {"notes": ["The formation energy is relative to hcp Y (ferromagnetic in r²SCAN, unlike the real metal; the moments lower it by about 40 meV per atom), ferromagnetic fcc Co (lower in r²SCAN than its usual form) and fcc Al.", "The relaxed crystal is itself among the listed phases, one from the Materials Project, and the Materials Project or the COD lists a sample in its space group.", "No lower state came from starting with parallel or opposed spins."]}, "run_times": {"relaxation_and_ground_state": ["r²SCAN single point, 12 runs: from 5 s (8 atoms, 300 k-points, light settings) to 63 s (16 atoms, 150 k-points, spin-polarised, light settings) on 4 vCPUs, summing to 4.5 min.", "r²SCAN relaxation (8 atoms, 288 k-points, 7 steps): 14 s on 4 vCPUs (AMD EPYC 9R45).", "r²SCAN single point with band energies (8 atoms, 320 k-points, bands at 286 k-points): 18 s on 4 vCPUs (AMD EPYC 9R45).", "Together these used 20 vCPU-minutes."]}}